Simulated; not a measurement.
{"formula": "Ti6NiAl2", "space_group": "P-62m", "property": "magnetic ground state among collinear orders", "method": {"name": "r²SCAN", "program": "dft", "known_error": "On metals of V to Ni other than oxides and halides in our tests, it told rightly whether a magnet has a net moment or is an antiferromagnet in 82 of 96, made strong magnets' net moments 14% too large on average, and gave moments to 13 of 22 that have no magnetic order. Its competing phases and elements may have used any of our builds. Put on one zero, their energies agreed within 0.13 meV per atom in nine of ten, but about one magnetic run in fifty ended in another state."}, "structure": {"cell": {"a": 7.395, "c": 3.067}, "sites": [["Ti", "3f", 0.3942, 0, 0], ["Ti", "3g", 0.7429, 0, 0.5], ["Ni", "1a", 0, 0, 0], ["Al", "2d", "1/3", "2/3", 0.5]], "relaxed_in": "r²SCAN", "starting_structure": "a calculated one from the Alexandria database"}, "values": {"magnetic_order": "none", "kind_of_order_is_decided_in_this_method": true, "net_moment_μB_per_formula_unit": 0.0}, "ground_state": {"method": "r²SCAN", "program": "dft", "energy_above_hull_meV_per_atom": 33}, "notes_on_the_results": {"notes": ["No lower state came from starting with parallel or opposed spins."]}}